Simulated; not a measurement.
{"formula": "Mn2Ge", "space_group": "P-62m", "property": "magnetic moments under pressure", "method": {"name": "r²SCAN, from cells of slightly less and more volume with the shape and atoms relaxed, at 0 K", "program": "dft", "known_error": "In our tests of r²SCAN on three strongly magnetic metals, the net moment's fall with pressure was within 12% of the measured one in two of them, but three times too small in YFe₂, and in 29 crystals whose d ln m/d ln V was 1 or more, another meta-GGA found no magnetic order in half, and typically differed by a factor of two in the rest."}, "notes": ["r²SCAN can give V, Cr or Mn moments that are too large, or that the real metal lacks, and may then make it far too soft. In one test, on ten metals in which a third or more of the atoms were of those elements and had at least 1 μB, three bulk moduli were 24 to 43% below the measured ones, and the rest within 18%.", "The remaining notes are on the crystal's structure and ground state.", "r²SCAN can give a metal moments that are too large, or that the real one lacks, and can choose the wrong order.", "r²SCAN's large moments on Mn made several metals' volumes over 5% too large in our tests."], "structure": {"cell": {"a": 6.586, "c": 3.379}, "sites": [["Mn", "3f", 0.3984, 0, 0], ["Mn", "3g", 0.7377, 0, 0.5], ["Ge", "1a", 0, 0, 0], ["Ge", "2d", "1/3", "2/3", 0.5]], "relaxed_in": "r²SCAN", "starting_structure": "a calculated one from the Open Quantum Materials Database"}, "values": {"log_moment_slope_with_log_volume": 0.53, "hydrostatic_bulk_modulus_GPa": 125}, "ground_state": {"method": "r²SCAN", "program": "dft", "energy_above_hull_meV_per_atom": 4, "magnetic_order": "ferromagnetic"}, "notes_on_the_results": {"notes": ["With 2% less and more volume (steps of 0.02 in ln V), and the shape and atoms relaxed, in the same magnetic order, the pressure changes by +2.64 and −2.34 GPa, which is a bulk modulus of 125 GPa. Each 1% of volume changes a by 0.24% and c by 0.51%.", "The integral of the spin density's size, which is 2.35 μB per atom, changes by −1.04% when squeezed and by +1.08% when stretched, so d ln m/d ln V is 0.53. The net moment changes by −0.037 and +0.040 μB per formula unit."]}, "run_times": {"this_property": ["r²SCAN relaxation in a fixed cell, 5 runs (9 atoms, 960 k-points, spin-polarised): from 21 s (1 step) to 40 s (3 steps) on 16 vCPUs (AMD EPYC), summing to 2.4 min."]}}